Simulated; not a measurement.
{"subject": "A step of wet etching: the Si–C bond of Si(OH)₃–CH₃, attacked in water by H₃O⁺ (hydrolysis), with 1 further water molecule", "context": "The cluster is a free molecule that stands for one site of a low-k organosilicate, with no lattice to hold it. The etchant is met in acid baths. Clusters and etchants are crossed systematically, so this needn't be a workable etch, and one step's rate isn't a film's etch rate.", "cluster_smiles": "O[Si:1](O)(O)[CH3:2]", "etchant_smiles": "[OH3+:3]", "numbered_atoms": "1 is the centre, 2 leaves it, and 3 or an atom like it attacks. Protons on N, O, S and halogens are free to move, so the names are of the starting forms.", "total_charge": 1, "method": {"search": "A learned potential (OrbMol-v2), with a correction for the solvent that we fitted to DFT, searched at random for the complexes, intermediates and saddles, with protons passing directly or by way of the other molecules. It kept only paths on which the named etchant breaks the named bond, though a water may bind the centre too, and which leave the cluster's other bonds whole. So an attack by another of the molecules, on another bond or on a capping group may be faster. Most of that search ran on a quicker network that we taught to copy the potential, which then refined the lowest. All structures are closed shells, so no path by way of radicals, or of the solid's own electrons and holes, was searched.", "structures_and_vibrations": "B3LYP-D4 in PySCF, in a C-PCM continuum of water with SMD's radii (but at least 2 Å for metals), then converged the lowest candidates, followed each saddle downhill to both its ends by relaxations in short steps, and gave the vibrations, by differences of its forces. Its basis is def2-SVP on H to F, and def2-TZVP on heavier atoms without the main groups' f functions, with diffuse functions on N, chalcogens and halogens. Every structure, vibration and energy here is from DFT or beyond. ", "energies": "Final energies are single points by PySCF, in the def2-TZVPD basis with density fitting, in SMD's continuum of water at 25 °C, with SMD18's radii for Br and I and at least 2 Å for each metal. Elements past Kr have def2's scalar-relativistic core potentials, and there is no other relativity, no spin–orbit coupling and no counterpoise correction. The second continuum is C-PCM, with 1.2 times the van der Waals radii (1.32 Å for H, and at least 2.4 Å for metals) and no surface tensions. The values in a vacuum are on the same structures. There most ions with two or more negative charges don't bind their last electrons, which only the basis holds in. CCSD(T) is a composite estimate of its basis limit in a vacuum, with ωB97M-V's solvation energy added: Hartree–Fock in quadruple zeta, MP2's correlation extrapolated from triple and quadruple zeta (both by PySCF), and Psi4's DLPNO-CCSD(T) less its local MP2 in triple zeta, with its normal cut-offs, but for a tight one on pairs and looser ones on triples. The bases are jun-cc-pV(n+d)Z for H, B to F and Al to Cl, cc-pwCVnZ for the d block, and aug-cc-pwCVnZ less its highest diffuse shell for the heavier p block, with core potentials from Cu on. The d block's outer cores and the heavier p block's d shells are correlated, and other cores are frozen. On 14 small reactions of ours, the local approximation was 0.014 eV (0.6% of their mean size) from canonical CCSD(T) on average, and at most 0.04 eV (3%), and bound every complex a little too weakly.", "charges_and_bond_orders": "Charges, Wiberg's bond orders (both in intrinsic atomic orbitals) and frontier levels are ωB97M-V's in SMD. Atoms are numbered by their lines in that point's own structure, and angles are in degrees.", "free_energies": "A free energy adds to each method's energy the zero-point and thermal terms of a rigid rotor and harmonic oscillator, with Grimme's free-rotor entropy for soft modes, at 1 mol/L. Each state is the lowest arrangement that was found for it, with no symmetry number or entropy of conformers, so values are for one bond. Changes of conformer and of hydrogen bonds, the moves of protons away from an intermediate's centre or within the reactants' and products' complexes, and a metal's uptake of water are all taken to be fast.", "barriers_and_rates": "The barrier is the largest rise in free energy along the path, from the separate reactants, their complex, or any intermediate that is reached before that rise's top. B3LYP-D4, with estimated thermal terms, judges which minima off the path are so reached. But where such a minimum seemed deep enough to raise the barrier, and its way in lay within about 30 kJ/mol of that top, ωB97M-V at 25 °C settles it for all methods. Every method's barrier is along the path that is lowest by ωB97M-V, which needn't be its own lowest. Rates are Eyring's, with no tunnelling or recrossing. The continuum is that of pure water at 25 °C at every temperature, which is a rough stand-in for a hot or concentrated bath, and its own entropy is counted in the energy. Bringing molecules together costs a gas's entropy here, so a barrier from the separate reactants probably grows too fast with temperature, by roughly 15 kJ/mol in 100 K, and these rates give no reliable activation energy."}, "known_errors": "These calculations missed their check against measurements, in every method. On 31 measured rates of molecules in water, ωB97M-V's barriers are 13 kJ/mol (17%) off on average, which is over a hundredfold in rate. It orders 49 of 53 clearly different pairs of molecules' rates rightly, but its differences are about as far off as the measured ones are large. Against 19 etch rates of Si, Ge and their compounds, each taken as one site's barrier, it's 27 kJ/mol (30%) off, and orders only 16 of 21 clear pairs rightly, so it doesn't predict selectivities. Its 22 activation energies are 30 kJ/mol (51%) too low on average. No molecule tested an oxidation, fluoride's attack on Si, or any bond of Si or Ge but Si–O, and nothing tested HfO₂, ZrO₂, a low-k film or any III–V compound but AlN. The continuum alone hydrates a small ion too weakly, so with few waters the separate reactants lie too high, by tens of kJ/mol where there are none, and the levels above them are too low. The barrier can still be much higher, with so little water to carry a proton or hydrate the group that leaves. Water's own path also runs in such a bath, so a barrier above water's doesn't mean that this etchant slows the step. In our own tests, three new searches in place of the one, with an earlier and less thorough way of following them up, moved 102 barriers by 4 kJ/mol (6%) on average, 13 of them by over 10, and by at most 26. Converging and vibrating the structures again in a triple-zeta basis on every atom moved 21 smaller cases' barriers by 1.2 kJ/mol (1.4%) on average, and by at most 4. The forces leave out the grid's response. Adding it, on a finer grid, moved 34 structures' free energies by 0.3 kJ/mol on average (0.4% of a typical barrier), and by at most 3.", "separate_reactants": {"about": "The zero of every level is the cluster alone at 1 mol/L, and the etchant together with its waters at 1 mol/L, each in the continuum.", "cluster": {"centre": "Si2", "centre's_charge": 1.86, "centre's_neighbours": [{"atoms": "Si2–C1", "group": "CH₃, which leaves", "length_ang": 1.842, "bond_order": 0.79, "charge": -0.95}, {"atoms": "Si2–O3", "group": "OH", "length_ang": 1.65, "bond_order": 0.74, "charge": -0.92, "hydrogen_bonds_accepted": 0, "angle_from_the_leaving_atom": 114}, {"atoms": "Si2–O4", "group": "OH", "length_ang": 1.65, "bond_order": 0.74, "charge": -0.92, "hydrogen_bonds_accepted": 0, "angle_from_the_leaving_atom": 114}, {"atoms": "Si2–O5", "group": "OH", "length_ang": 1.651, "bond_order": 0.75, "charge": -0.92, "hydrogen_bonds_accepted": 0, "angle_from_the_leaving_atom": 106}], "highest_filled_eV": -11.13, "lowest_empty_eV": 0.699}, "etchant_with_its_waters": {"molecules": "H₃O⁺ + H₂O", "highest_filled_eV": -13.067}}, "mechanism": "dissociative: the bond breaks before the new group binds", "lowest_path_found": [{"point": "the reactants' complex", "molecules": "SiCH₆O₃ + H₃O⁺ + H₂O", "free_energy_at_25_C_kJ_per_mol": {"ωB97M-V": 19.4, "PBE0-D3(BJ)": 13.8, "r²SCAN-D4": 15.8, "LC-ωPBE-D3(BJ)": 20.3, "CCSD(T)": 19.2, "ωB97M-V in C-PCM": 11.6}, "energy_without_thermal_terms_by_ωB97M-V_kJ_per_mol": -35.7, "centre": "Si2", "centre's_charge": 1.87, "centre's_neighbours": [{"atoms": "Si2–C5", "group": "CH₃, which leaves", "length_ang": 1.836, "bond_order": 0.81, "charge": -0.95}, {"atoms": "Si2–O1", "group": "OH", "length_ang": 1.655, "bond_order": 0.72, "charge": -0.88, "hydrogen_bonds_accepted": 1, "angle_from_the_leaving_atom": 114}, {"atoms": "Si2–O3", "group": "OH", "length_ang": 1.665, "bond_order": 0.69, "charge": -0.86, "hydrogen_bonds_accepted": 1, "angle_from_the_leaving_atom": 113}, {"atoms": "Si2–O4", "group": "OH", "length_ang": 1.641, "bond_order": 0.78, "charge": -0.91, "hydrogen_bonds_accepted": 0, "angle_from_the_leaving_atom": 108}], "imaginary_modes_counted_as_real_per_cm": ["16i"]}, {"point": "saddle 1", "what": "Between the two ends of its descents, Si2–C5 breaks and H18 moves from O7 to C5.", "unstable_mode_per_cm": "669i", "that_mode_mostly_changes": ["O7–H18", "C5–H18"], "free_energy_at_25_C_kJ_per_mol": {"ωB97M-V": 159.4, "PBE0-D3(BJ)": 152.6, "r²SCAN-D4": 147.0, "LC-ωPBE-D3(BJ)": 160.2, "CCSD(T)": 164.6, "ωB97M-V in C-PCM": 151.0}, "energy_without_thermal_terms_by_ωB97M-V_kJ_per_mol": 114.8, "centre": "Si2", "centre's_charge": 1.94, "centre's_neighbours": [{"atoms": "Si2–C5", "group": "CH₄, which leaves", "length_ang": 1.976, "bond_order": 0.47, "charge": -0.93}, {"atoms": "Si2–O1", "group": "OH", "length_ang": 1.621, "bond_order": 0.79, "charge": -0.9, "hydrogen_bonds_accepted": 0, "angle_from_the_leaving_atom": 110}, {"atoms": "Si2–O3", "group": "OH", "length_ang": 1.617, "bond_order": 0.8, "charge": -0.89, "hydrogen_bonds_accepted": 0, "angle_from_the_leaving_atom": 104}, {"atoms": "Si2–O4", "group": "OH", "length_ang": 1.608, "bond_order": 0.83, "charge": -0.91, "hydrogen_bonds_accepted": 0, "angle_from_the_leaving_atom": 109}], "other_changing_bonds": [{"atoms": "C5–H18", "length_ang": 1.263, "bond_order": 0.53}, {"atoms": "O7–H18", "length_ang": 1.465, "bond_order": 0.22}]}, {"point": "intermediate 1", "what": "an intermediate with the bond broken and nothing in its place", "molecules": "SiH₃O₃⁺ + CH₄ + 2 H₂O", "free_energy_at_25_C_kJ_per_mol": {"ωB97M-V": 130.3, "PBE0-D3(BJ)": 129.9, "r²SCAN-D4": 123.4, "LC-ωPBE-D3(BJ)": 140.0, "CCSD(T)": 134.3, "ωB97M-V in C-PCM": 114.1}, "energy_without_thermal_terms_by_ωB97M-V_kJ_per_mol": 84.7, "centre": "Si2", "centre's_charge": 2.0, "centre's_neighbours": [{"atoms": "Si2–C5", "group": "CH₄, which leaves", "length_ang": 2.689, "bond_order": 0.09, "charge": -0.64}, {"atoms": "Si2–O1", "group": "OH", "length_ang": 1.574, "bond_order": 0.94, "charge": -0.89, "hydrogen_bonds_accepted": 0, "angle_from_the_leaving_atom": 89}, {"atoms": "Si2–O3", "group": "OH", "length_ang": 1.586, "bond_order": 0.89, "charge": -0.86, "hydrogen_bonds_accepted": 0, "angle_from_the_leaving_atom": 104}, {"atoms": "Si2–O4", "group": "OH", "length_ang": 1.57, "bond_order": 0.96, "charge": -0.9, "hydrogen_bonds_accepted": 0, "angle_from_the_leaving_atom": 95}]}, {"point": "saddle 2", "what": "Between the two ends of its descents, H17 moves from O4 to O7.", "unstable_mode_per_cm": "253i", "that_mode_mostly_changes": ["O4–H17", "O7–H17"], "free_energy_at_25_C_kJ_per_mol": {"ωB97M-V": 131.1, "PBE0-D3(BJ)": 130.0, "r²SCAN-D4": 121.7, "LC-ωPBE-D3(BJ)": 140.8, "CCSD(T)": 135.3, "ωB97M-V in C-PCM": 118.9}, "energy_without_thermal_terms_by_ωB97M-V_kJ_per_mol": 92.8, "note": "By ωB97M-V, with the thermal terms, it lies under a neighbouring minimum, and so is no barrier from that side.", "centre": "Si2", "centre's_charge": 1.98, "centre's_neighbours": [{"atoms": "Si2–C5", "group": "CH₄, which leaves", "length_ang": 3.015, "bond_order": 0.03, "charge": -0.68}, {"atoms": "Si2–O1", "group": "OH", "length_ang": 1.582, "bond_order": 0.92, "charge": -0.88, "hydrogen_bonds_accepted": 0, "angle_from_the_leaving_atom": 86}, {"atoms": "Si2–O3", "group": "OH", "length_ang": 1.588, "bond_order": 0.9, "charge": -0.86, "hydrogen_bonds_accepted": 0, "angle_from_the_leaving_atom": 95}, {"atoms": "Si2–O4", "group": "O", "length_ang": 1.547, "bond_order": 1.11, "charge": -0.97, "hydrogen_bonds_accepted": 1, "angle_from_the_leaving_atom": 95}], "other_changing_bonds": [{"atoms": "O4–H17", "length_ang": 1.251, "bond_order": 0.37}, {"atoms": "O7–H17", "length_ang": 1.168, "bond_order": 0.45}], "other_imaginary_modes_counted_as_real_per_cm": ["22i"]}, {"point": "intermediate 2", "what": "an intermediate with the bond broken and nothing in its place", "molecules": "SiH₂O₃ + CH₄ + H₃O⁺ + H₂O", "free_energy_at_25_C_kJ_per_mol": {"ωB97M-V": 136.8, "PBE0-D3(BJ)": 135.9, "r²SCAN-D4": 128.3, "LC-ωPBE-D3(BJ)": 146.9, "CCSD(T)": 140.6, "ωB97M-V in C-PCM": 126.3}, "energy_without_thermal_terms_by_ωB97M-V_kJ_per_mol": 93.3, "centre": "Si2", "centre's_charge": 1.97, "centre's_neighbours": [{"atoms": "Si2–C5", "group": "CH₄, which leaves", "length_ang": 3.043, "bond_order": 0.03, "charge": -0.67}, {"atoms": "Si2–O1", "group": "OH", "length_ang": 1.591, "bond_order": 0.89, "charge": -0.86, "hydrogen_bonds_accepted": 0, "angle_from_the_leaving_atom": 98}, {"atoms": "Si2–O3", "group": "O", "length_ang": 1.543, "bond_order": 1.15, "charge": -0.99, "hydrogen_bonds_accepted": 1, "angle_from_the_leaving_atom": 93}, {"atoms": "Si2–O4", "group": "OH", "length_ang": 1.586, "bond_order": 0.9, "charge": -0.88, "hydrogen_bonds_accepted": 0, "angle_from_the_leaving_atom": 84}]}, {"point": "held point 1", "what": "No lower saddle was found for this part, in which Si2–O6 forms and H17 moves from O7 to O4. In its place this is the structure relaxed with Si2–O6 held apart, from which DFT falls to the bonded side when it's let go.", "force_left_on_that_bond_eV_per_ang": 0.08, "free_energy_at_25_C_kJ_per_mol": {"ωB97M-V": 151.8, "PBE0-D3(BJ)": 154.0, "r²SCAN-D4": 145.5, "LC-ωPBE-D3(BJ)": 162.0, "CCSD(T)": 154.7, "ωB97M-V in C-PCM": 140.2}, "energy_without_thermal_terms_by_ωB97M-V_kJ_per_mol": 111.2, "centre": "Si2", "centre's_charge": 1.95, "centre's_neighbours": [{"atoms": "Si2–C5", "group": "CH₄, which leaves", "length_ang": 3.073, "bond_order": 0, "charge": -0.69}, {"atoms": "Si2–O1", "group": "OH", "length_ang": 1.594, "bond_order": 0.87, "charge": -0.86, "hydrogen_bonds_accepted": 0, "angle_from_the_leaving_atom": 88}, {"atoms": "Si2–O3", "group": "OH", "length_ang": 1.594, "bond_order": 0.87, "charge": -0.86, "hydrogen_bonds_accepted": 0, "angle_from_the_leaving_atom": 90}, {"atoms": "Si2–O4", "group": "O", "length_ang": 1.535, "bond_order": 1.2, "charge": -1.01, "hydrogen_bonds_accepted": 1, "angle_from_the_leaving_atom": 94}, {"atoms": "Si2–O6", "group": "OH₂", "length_ang": 3.367, "bond_order": 0, "charge": -0.72, "hydrogen_bonds_accepted": 1, "angle_from_the_leaving_atom": 173}], "other_imaginary_modes_counted_as_real_per_cm": ["12i"]}, {"point": "the products' complex", "molecules": "SiH₄O₄ + CH₄ + H₃O⁺", "free_energy_at_25_C_kJ_per_mol": {"ωB97M-V": -43.7, "PBE0-D3(BJ)": -38.1, "r²SCAN-D4": -44.8, "LC-ωPBE-D3(BJ)": -39.2, "CCSD(T)": -46.4, "ωB97M-V in C-PCM": -43.8}, "energy_without_thermal_terms_by_ωB97M-V_kJ_per_mol": -90.9, "centre": "Si2", "centre's_charge": 1.98, "centre's_neighbours": [{"atoms": "Si2–C5", "group": "CH₄, which leaves", "length_ang": 3.938, "bond_order": 0, "charge": -0.67}, {"atoms": "Si2–O1", "group": "OH", "length_ang": 1.626, "bond_order": 0.77, "charge": -0.91, "hydrogen_bonds_accepted": 0}, {"atoms": "Si2–O3", "group": "OH", "length_ang": 1.661, "bond_order": 0.66, "charge": -0.84, "hydrogen_bonds_accepted": 1}, {"atoms": "Si2–O4", "group": "OH", "length_ang": 1.625, "bond_order": 0.77, "charge": -0.9, "hydrogen_bonds_accepted": 0}, {"atoms": "Si2–O7", "group": "OH", "length_ang": 1.626, "bond_order": 0.78, "charge": -0.91, "hydrogen_bonds_accepted": 0}], "imaginary_modes_counted_as_real_per_cm": ["36i"]}], "barrier": {"at_25_C_kJ_per_mol": {"ωB97M-V": 159.4, "PBE0-D3(BJ)": 154.0, "r²SCAN-D4": 147.0, "LC-ωPBE-D3(BJ)": 162.0, "CCSD(T)": 164.6, "ωB97M-V in C-PCM": 151.0}, "range_over_the_methods_kJ_per_mol": 17.6, "that_range_as_percent_of_ωB97M-V's_barrier": 11, "by_ωB97M-V_it_runs": "from the separate reactants to saddle 1", "its_parts_by_ωB97M-V_kJ_per_mol": {"energy_in_a_vacuum": 33.5, "the_continuum": 81.3, "zero_point_energy": 1.3, "thermal_enthalpy": -0.2, "minus_T_times_entropy": 43.5}, "the_same_rise_by_the_structures'_B3LYP-D4_kJ_per_mol": 158.9}, "rates": [{"celsius": 25, "barrier_by_ωB97M-V_kJ_per_mol": 159.4, "log10_of_the_rate_per_second_with_1_mol_per_L_of_etchant": {"ωB97M-V": -15.1, "PBE0-D3(BJ)": -14.2, "r²SCAN-D4": -13.0, "LC-ωPBE-D3(BJ)": -15.6, "CCSD(T)": -16.0, "ωB97M-V in C-PCM": -13.7}, "log10_of_the_dilute_rate_constant_from_the_separate_reactants_by_ωB97M-V_L_per_mol_s": -15.1}, {"celsius": 80, "barrier_by_ωB97M-V_kJ_per_mol": 167.6, "log10_of_the_rate_per_second_with_1_mol_per_L_of_etchant": {"ωB97M-V": -11.9, "PBE0-D3(BJ)": -10.9, "r²SCAN-D4": -10.1, "LC-ωPBE-D3(BJ)": -12.1, "CCSD(T)": -12.7, "ωB97M-V in C-PCM": -10.7}}, {"celsius": 160, "barrier_by_ωB97M-V_kJ_per_mol": 179.6, "log10_of_the_rate_per_second_with_1_mol_per_L_of_etchant": {"ωB97M-V": -8.7, "PBE0-D3(BJ)": -7.9, "r²SCAN-D4": -7.2, "LC-ωPBE-D3(BJ)": -8.8, "CCSD(T)": -9.3, "ωB97M-V in C-PCM": -7.7}}], "another_path": {"mechanism": "direct: no adduct of the new group was found to lie on the path", "points": ["the reactants' complex", {"point": "saddle 3", "what": "Between the two ends of its descents, Si2–O7 forms, Si2–C5 breaks and H15 moves from O6 to C5.", "unstable_mode_per_cm": "396i", "that_mode_mostly_changes": ["O6–H15", "C5–H15"], "free_energy_at_25_C_kJ_per_mol": {"ωB97M-V": 165.4, "PBE0-D3(BJ)": 165.4, "r²SCAN-D4": 158.8, "LC-ωPBE-D3(BJ)": 167.6, "CCSD(T)": 173.0, "ωB97M-V in C-PCM": 157.0}, "energy_without_thermal_terms_by_ωB97M-V_kJ_per_mol": 135.9, "centre": "Si2", "centre's_charge": 1.92, "centre's_neighbours": [{"atoms": "Si2–C5", "group": "CH₄, which leaves", "length_ang": 1.946, "bond_order": 0.5, "charge": -0.92}, {"atoms": "Si2–O1", "group": "OH", "length_ang": 1.625, "bond_order": 0.78, "charge": -0.9, "hydrogen_bonds_accepted": 0, "angle_from_the_leaving_atom": 105}, {"atoms": "Si2–O3", "group": "OH", "length_ang": 1.625, "bond_order": 0.78, "charge": -0.91, "hydrogen_bonds_accepted": 0, "angle_from_the_leaving_atom": 105}, {"atoms": "Si2–O4", "group": "OH", "length_ang": 1.626, "bond_order": 0.78, "charge": -0.9, "hydrogen_bonds_accepted": 0, "angle_from_the_leaving_atom": 99}, {"atoms": "Si2–O7", "group": "OH₂", "length_ang": 2.866, "bond_order": 0.06, "charge": -0.77, "hydrogen_bonds_accepted": 0, "angle_from_the_leaving_atom": 174}], "other_changing_bonds": [{"atoms": "C5–H15", "length_ang": 1.238, "bond_order": 0.55}, {"atoms": "O6–H15", "length_ang": 1.521, "bond_order": 0.19}], "other_imaginary_modes_counted_as_real_per_cm": ["70i", "42i"]}, "the products' complex"], "barrier_at_25_C_kJ_per_mol": {"ωB97M-V": 165.4, "PBE0-D3(BJ)": 165.4, "r²SCAN-D4": 158.8, "LC-ωPBE-D3(BJ)": 167.6, "CCSD(T)": 173.0, "ωB97M-V in C-PCM": 157.0}}, "net_reaction": {"about": "That bond's reaction with the neutral reagent, between separate molecules in the continuum with no explicit water, each at 1 mol/L but for water, which is pure. Against eight measured equilibria, ωB97M-V's net reactions are 28 kJ/mol (109%) too favourable for the four in which HF replaces a borate's OH, and 6 (47%) off on average for the rest.", "smiles": "C[Si](O)(O)O + O >> C + O[Si](O)(O)O", "free_energy_at_25_C_kJ_per_mol": {"ωB97M-V": -99.2, "PBE0-D3(BJ)": -93.7, "r²SCAN-D4": -103.7, "LC-ωPBE-D3(BJ)": -94.5, "CCSD(T)": -100.1, "ωB97M-V in C-PCM": -107.6}, "energy_without_thermal_terms_by_ωB97M-V_kJ_per_mol": -90.0}, "other_saddles_or_held_points": {"about": "These are the structures' own B3LYP-D4 energies, with no thermal terms, above the reactants' complex. None is on the paths above.", "list": [{"between": ["the products' complex", "intermediate 1"], "is_a_saddle": true, "energy_kJ_per_mol": 149.6, "changing_bonds_ang": ["Si–O 2.58"]}, {"between": ["the reactants' complex", "an intermediate with the bond whole"], "is_a_saddle": true, "energy_kJ_per_mol": 161.4, "changing_bonds_ang": ["C–H 1.25", "O–H 1.50"]}]}, "starts_in_the_search": 9206, "series": ["Si–CH₃, with OH or F on the centre, in which what changes is the number of F groups on the centre", "Si–CH₃, with OH or OSiH₃ on the centre, in which what changes is the number of OSiH₃ groups on the centre", "Si–CH₃, with OH or CH₃ on the centre, in which what changes is the number of CH₃ groups on the centre", "Si(OH)₃ bound to an organic group, in which what changes is the group that leaves", "Si(OH)₃ bound to a bridging C, in which what changes is the group that leaves", "Si(OH)₃–CH₃ with each etchant"], "structures_ang": {"the separate cluster": ["C -1.303 -0.130 0.599", "Si 0.368 -0.042 -0.171", "O 1.531 -0.867 0.659", "O 0.465 -0.794 -1.636", "O 0.737 1.563 -0.290", "H -1.301 0.343 1.595", "H -1.620 -1.178 0.714", "H -2.048 0.391 -0.025", "H 1.711 -0.606 1.575", "H -0.128 -0.497 -2.342", "H 1.587 1.818 -0.679"], "the reactants' complex": ["O -0.797 -1.046 -0.077", "Si -1.095 0.575 0.074", "O 0.376 1.189 -0.409", "O -2.285 1.072 -0.940", "C -1.569 1.082 1.774", "O 2.565 -0.084 -0.964", "O 1.477 -2.289 -0.910", "H -1.494 -1.669 0.185", "H 0.461 2.150 -0.513", "H -2.215 0.894 -1.891", "H -1.692 2.175 1.831", "H -2.522 0.614 2.066", "H -0.796 0.780 2.497", "H 3.226 0.029 -0.256", "H 1.758 0.486 -0.727", "H 2.188 -1.102 -0.934", "H 1.815 -2.890 -0.226", "H 0.600 -1.965 -0.581"], "saddle 1": ["O -2.109 0.535 -0.669", "Si -1.016 -0.660 -0.717", "O -1.839 -1.928 -1.290", "O 0.330 -0.417 -1.561", "C -0.537 -1.200 1.123", "O 2.181 1.375 -0.765", "O 0.163 1.433 1.031", "H -1.853 1.388 -0.283", "H -1.383 -2.754 -1.515", "H 1.038 0.237 -1.321", "H -1.550 -1.488 1.441", "H 0.084 -2.051 0.799", "H -0.043 -0.928 2.082", "H 2.339 2.139 -1.343", "H 0.309 1.712 1.950", "H 3.060 1.025 -0.548", "H 1.015 1.570 0.546", "H -0.190 0.011 1.040"], "intermediate 1": ["O -1.527 -0.737 -0.109", "Si -1.277 0.817 -0.103", "O -2.434 1.628 -0.825", "O -0.310 1.552 0.890", "C 0.581 0.483 -2.017", "O 0.219 -2.193 1.129", "O 1.353 0.160 2.172", "H -0.880 -1.371 0.360", "H -0.150 -2.822 1.772", "H 0.413 1.021 1.434", "H -0.288 1.171 -1.897", "H 1.331 1.114 -2.514", "H 0.258 -0.349 -2.654", "H 1.006 0.107 -1.078", "H 0.769 -2.727 0.531", "H -2.459 2.600 -0.867", "H 2.267 0.304 1.879", "H 1.128 -0.759 1.898"], "saddle 2": ["O -0.040 0.564 1.570", "Si 1.215 -0.113 0.884", "O 2.068 -0.932 1.944", "O 1.640 0.128 -0.584", "C -0.634 -2.403 0.231", "O -1.502 1.948 -0.134", "O 0.292 1.461 -2.083", "H -0.661 1.113 0.995", "H -1.643 2.876 0.120", "H -0.458 1.770 -1.500", "H 0.463 -2.447 0.111", "H -1.057 -1.559 -0.331", "H -0.903 -2.331 1.294", "H -1.031 -3.342 -0.183", "H 2.890 -1.396 1.709", "H -2.391 1.583 -0.283", "H 0.978 0.822 -1.387", "H 0.773 2.256 -2.375"], "intermediate 2": ["O 2.351 -1.985 -0.037", "Si 0.899 -1.338 -0.085", "O -0.185 -1.512 1.000", "O 0.663 -0.631 -1.485", "C 1.635 1.462 0.853", "O -2.381 -0.481 0.756", "O -1.757 0.473 -1.642", "H 2.670 -2.482 0.737", "H -1.386 -0.959 0.918", "H -0.223 -0.184 -1.643", "H 1.875 2.112 1.706", "H 2.165 0.507 1.023", "H 1.994 1.910 -0.083", "H 0.546 1.324 0.810", "H -2.513 0.214 1.426", "H -2.312 -0.029 -0.140", "H -2.306 0.156 -2.380", "H -1.736 1.442 -1.732"], "held point 1": ["O -1.511 1.117 0.130", "Si -0.121 0.388 0.406", "O 0.111 0.426 1.983", "O 0.778 -0.292 -0.636", "C 1.224 3.136 0.123", "O -1.442 -2.709 0.364", "O 0.375 -2.618 -1.404", "H -1.853 1.212 -0.776", "H -1.290 -3.322 1.102", "H -0.405 -2.807 -0.755", "H 1.837 2.266 0.411", "H 0.695 2.945 -0.822", "H 1.906 3.986 -0.023", "H 0.507 3.381 0.919", "H 0.901 0.025 2.385", "H -2.359 -2.863 0.084", "H 0.619 -1.617 -1.176", "H 0.030 -2.654 -2.315"], "the products' complex": ["O -0.607 0.593 1.544", "Si -1.586 0.497 0.250", "O -1.081 -0.954 -0.382", "O -1.453 1.722 -0.810", "C 2.184 0.883 -0.820", "O 0.853 -2.355 0.319", "O -3.179 0.486 0.576", "H -0.623 1.381 2.108", "H -1.520 -1.325 -1.165", "H -0.578 1.958 -1.155", "H 3.119 1.041 -1.376", "H 2.403 0.391 0.139", "H 1.507 0.250 -1.412", "H 0.703 -2.707 1.219", "H 0.031 -1.750 0.039", "H 1.658 -1.800 0.352", "H 1.704 1.854 -0.626", "H -3.534 -0.165 1.201"], "saddle 3": ["O -0.882 -0.251 1.176", "Si 0.272 0.347 0.202", "O -0.052 0.322 -1.391", "O 0.958 1.719 0.741", "C 1.786 -0.856 0.419", "O -0.048 -2.705 -0.461", "O -1.829 2.202 -0.393", "H -1.679 0.279 1.339", "H -0.762 0.947 -1.635", "H 0.406 2.516 0.789", "H 2.227 -1.869 0.284", "H 1.940 -0.676 1.494", "H 2.442 -0.264 -0.240", "H -0.930 -2.665 -0.055", "H 0.887 -1.602 0.009", "H -0.205 -2.648 -1.419", "H -1.747 3.155 -0.558", "H -2.782 2.047 -0.300"]}, "run_times": ["search by a learned potential (OrbMol-v2) plus a model of solvation, 2 runs (11 to 18 atoms): 84 to 792 s each on 16 vCPUs (AMD EPYC).", "convergence of saddles, with the descents to their ends, by B3LYP-D4 in C-PCM water, in PySCF, 8 runs (18 atoms): 399 to 835 s each on 4 vCPUs (AMD EPYC, Intel Xeon).", "relaxation of the lowest candidates by B3LYP-D4 in C-PCM water, in PySCF, 11 runs (3 to 18 atoms): 15 to 377 s each on 4 vCPUs (AMD EPYC, Intel Xeon).", "vibrations by B3LYP-D4 in C-PCM water, in PySCF, 8 runs (18 atoms): 122 to 313 s each on 16 vCPUs (AMD EPYC, Intel Xeon).", "def2-TZVPD single points in PySCF, in four functionals in SMD water, and in ωB97M-V also in C-PCM and a vacuum, 17 runs (3 to 18 atoms): 18 to 332 s each on 4 vCPUs (AMD EPYC, Intel Xeon).", "vibrations by B3LYP-D4 in C-PCM water, in PySCF, 5 runs (3 to 11 atoms): 7 to 157 s each on 4 vCPUs (AMD EPYC).", "search by a learned potential (OrbMol-v2) plus a model of solvation, 4 runs (3 to 9 atoms): 10 to 208 s each on 4 vCPUs (AMD EPYC)."]}